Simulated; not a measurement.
{"formula": "La4GaTeS2", "space_group": "P2/m", "property": "optical response and colour of a metal", "method": {"name": "r²SCAN+rVV10", "program": "dft", "known_error": "In our tests on 21 metals, its reflectance near 633 nm missed the measured one by 4 percentage points in the median, but by 19 to 28 in copper, TiN and AuAl₂, and in an earlier test by 38 in VN."}, "notes": ["The spectrum is that of independent particles, without local fields or spin–orbit coupling. The free electrons' damping isn't calculated, but taken as 0.1 eV. The transitions between bands are smeared by 0.1 eV, and their lifetimes, which would smooth peaks and dips, are left out.", "A reflectance is a flat surface's at normal incidence, and the colour is that of its mirror reflection in daylight. They and ε are means over polarisations. The film is free-standing and has that mean ε, and the sunlight is AM1.5G. The sphere is far smaller than the wavelength, and a value for a range is a mean over photon energy. The dip is the lowest clear local minimum from 390 to 750 nm, and its place is only rough.", "r²SCAN+rVV10 misplaces the f levels of La, so the transitions from or to them are unreliable.", "The lowest plasmon is taken as the first energy at which ε₁ rises through zero with an ε₂ under 2, or under 5 if that zero is sharp. The strongest peak of energy loss can lie far higher. Over 8 eV ε₁ often grazes zero, so the plasmon can be many eV wide, and another zero could have counted. Its energy hasn't been tested against measurement."], "structure": {"cell": {"a": 7.505, "b": 4.237, "c": 7.652, "beta": 108.59}, "sites": [["La", "2m", 0.2701, 0, 0.7704], ["La", "2n", 0.2642, 0.5, 0.2487], ["Ga", "1a", 0, 0, 0], ["Te", "1f", 0, 0.5, 0.5], ["S", "1e", 0.5, 0.5, 0], ["S", "1g", 0.5, 0, 0.5]], "relaxed_in": "r²SCAN+rVV10", "starting_structure": "a calculated one from the Alexandria database"}, "values": {"unscreened_plasma_energy_of_free_electrons_eV": 2.68, "least_unscreened_plasma_energy_over_polarisations_eV": 2.38, "polarisation_of_plasmon_and_onset": "in the direction in which the crystal conducts best", "lowest_plasmon_eV": 11.11, "interband_onset_eV": null, "reflectance_percent": {"450 nm": 24, "550 nm": 30, "633 nm": 37, "650 nm": 38}, "permittivity_at_633_nm": {"ε1": -0.12, "ε2": 7.2}, "dip_in_reflectance": {"wavelength_nm": 390, "reflectance_percent": 20}, "interband_ε2": {"0.5 eV": 32, "0.75 eV": 31, "1 eV": 22, "1.25 eV": 16, "1.5 eV": 10, "2 eV": 6.9, "3 eV": 4.4, "5 eV": 7.4}, "plasmonic_quality_−ε1/ε2_at_633_nm": 0.02, "colour_CIELAB": {"L*": 63, "a*": 4, "b*": 11, "C*": 12}, "sunlight_absorbed_by_an_opaque_piece_percent": 56, "daylight_through_a_10_nm_film_percent": 56, "width_of_hyperbolic_range_eV": 0.0, "absorption_of_a_small_sphere_in_water_um2_per_um3": {"400 to 700 nm": 25, "700 to 1350 nm": 12}, "mean_interband_ε2_from_800_to_2500_nm": 22}, "ground_state": {"method": "r²SCAN+rVV10", "program": "dft", "energy_above_hull_meV_per_atom": 68, "magnetic_order": "none"}, "notes_on_the_results": {"notes": ["The free electrons' plasma energy is 2.68 eV (3.0 at 27° from a, 2.6 along b and 2.4 at 46° from c). The plasmon is given for light polarised in the direction in which the crystal conducts best. That polarisation's ε₁ first rises through zero at 0.69 eV, but with an ε₂ of 24 that is too damped to count as a plasmon. The lowest zero that is sharp, or has little loss, is the plasmon at 11.11 eV.", "Up to 8 eV, the mean ε₂ of the transitions between bands has a local peak of 7.9 at 5.2 eV. For light polarised in the direction in which the crystal conducts best, the ε₂ of the transitions between bands is already over 1 at 0.3 eV, the lowest energy that is looked at, so no onset is given. A clear window, in which it stays under 1 just above the plasmon, is looked for only where the plasmon lies under 5 eV.", "At 633 nm, by axis, ε is −0.94 + 7.0i at 46° from c, −0.35 + 5.8i along b and 0.91 + 8.8i at 28° from a. Depending on the polarisation, the reflectance runs from 35 to 39%, a contrast of 4 points.", "Between 0.5 and 5 eV, a small sphere of it in water absorbs with its most prominent peak at 2.25 eV, where its cross-section for each volume is 26 μm² per μm³ and ε is 0.86 + 5.1i for the polarisation that absorbs most. By 5 eV that cross-section has risen further, to 38. The sphere's plasmon needs ε₁ near −3.5 and a small ε₂.", "From 0.38 eV to 1.05 eV, ε₁ is negative for one polarisation and positive for another, and that is the widest of several such stretches. But to count as hyperbolic it has to be larger in size than ε₂ in both, and no such range is 0.05 eV wide. Within that stretch it comes nearest at 0.48 eV, where ε is −17 + 26i at 31° from a and 14 + 40i at 50° from c."]}, "run_times": {"this_property": ["r²SCAN+rVV10 single point with independent-particle optics (8 atoms, 250 k-points, 155 bands, k·p interpolation between the k-points): 55 s on 16 vCPUs (AMD EPYC)."]}}